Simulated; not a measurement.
{"material": "amorphous SiO₂/largely crystalline HfO₂ with an oxide layer of Pr, at 10.9×10¹⁴ cations/cm²", "family": "thinner and thicker dipole layers between amorphous silica and largely crystalline hafnia", "design": {"dopant": "Pr", "codopant": null, "share": 50, "cations": 12}, "added_cations_1e14_per_cm2": {"Pr": 10.88}, "method": "Learned potentials made this structure. NEP89 quenched the two films, and PET-MAD relaxed them, and then, with every mass set to 25 u, melted the middle of the stack at 5000 K, held it at 3200 K for 4.5 ps, cooled it to 1400 K in 9 ps and then to 100 K, and relaxed it. r²SCAN in our DFT code at 500 eV (PAW, Γ point, dipole correction) then relaxed it for up to 12 steps, towards 0.12 eV/Å. Atoms tagged 0 stayed where the potentials put them, and those tagged 2 moved as one body. The undoped stacks' and crystalline oxides' values were calculated beforehand in our DFT code, with the same PAW files. A threshold shift is the vacuum step of a blank, which is the same stack with a layer of HfO₂, less this stack's. The learned potential is poor for open 4f shells, so it melted La in place of Pr, and only the DFT relaxation tells the two apart. There Pr is trivalent, with its 4f electrons held in the core, so their levels are left out of the gap. The blank's layer has as many cations as this one. What HSE06 adds to the blank is taken from a blank with eight. No cell was tested for whether bonds still join the silica to the hafnia.", "check_against_measurements": "At this dose the method failed its check. With La, Al and Y, mean shifts from the blank were 0.37 V off, where predicting no shift gives 0.29, though the three came out in the measured order. From the stack with no layer, which wasn't the check's zero, they were 0.20 V off. The measured values were interpolated or scaled from other doses, and the other elements and quantities are unchecked at this one. No measured shift was compared for Pr.", "limits": "There is no silicon channel, gate metal or fixed charge, and the layer was put at the interface by hand. The potentials have no explicit long-range electrostatics. PET-MAD's energies favour large dipoles more than r²SCAN's do, so it probably exaggerates differences between layers. The slab's free faces can set its gap. The melt's height is fixed by an assumed volume for each oxide, which the added thickness mostly repeats.", "note": "This is one small glass. Its step scatters from glass to glass by 0.6 to 1.2 V, depending on the layer, so only the mean of many is a prediction. A state's shares are as our DFT code divides it among the atoms, and another division would give other shares.", "caution": "Some of these results are doubtful; see the notes after them.", "zero_of_the_shifts": "The blank only adds HfO₂ to HfO₂, which should shift nothing, yet its vacuum step lies 0.41 ± 0.05 V from that of the stack with no layer, for an unknown cause. So the zero of these shifts is unsure by about that much, and those from the blank were mostly more negative than the measured ones.", "threshold_shift_of_all_cells_V": {"mean": -0.858, "standard_error": 0.08, "cells": 127, "mean_from_the_stack_with_no_layer": -0.445}, "r2SCAN": {"vacuum_step_hafnia_less_silica_eV": 0.385, "slab_gap_eV": 3.591, "highest_filled_state_shares": {"Si": 0.0, "O": 0.95, "Hf": 0.04, "Pr": 0.0}, "lowest_empty_state_shares": {"Si": 0.13, "O": 0.63, "Hf": 0.01, "Pr": 0.23}, "threshold_shift_V": -1.999, "largest_force_left_eV_per_angstrom": 0.534, "dopants": {"Pr": {"effective_coordination_number": 5.17, "oxygen_bond_angstrom": 2.397, "share_of_its_oxygens_on_Si": 0.37, "share_of_its_oxygens_on_Hf": 0.53}}, "Si_O_Si_bridges": 42, "oxygens_on_one_Si": 12, "O_O_bonds": 0}, "structure_from_the_learned_potentials": {"cell_angstrom": [10.5, 10.5, 31.0], "elements": "Si O Si O O Si Si O Si O O O O Si O Si O O O O Si O Si O O Si Si Si O O O O Si O O Si O O O Si O O O Si O Si O O O O O O O Si Si O O O O O O O Si Si Si O Si O O Si O O Hf Hf Hf Hf Hf O O O Hf Hf O Hf Hf O O O O O O Hf O O O O O O Hf Hf O Hf O O O O O O Hf O O O Hf O Hf O Hf Hf O O O O O Hf O Hf O O O O O Hf Hf O Hf Hf O O O O O O O O O Pr Pr O O O Pr Pr O Pr O Pr O O Pr O Pr Pr O O O Pr O Pr O O O O Pr O", "tags": "111100101001000000000101111000010101001010100010101100110001111111110011222122222111221121121212111112121112121222121121221212121221122121112122111111111111111111111111111111", "positions_angstrom": [[7.143, 4.788, 9.164], [4.255, 3.646, 11.917], [0.146, 7.393, 16.285], [4.015, 1.163, 12.533], [0.617, 8.298, 5.872], [5.634, 7.336, 8.552], [5.481, 4.588, 11.471], [6.863, 6.361, 9.002], [10.056, 7.352, 11.21], [8.092, 10.269, 7.948], [0.619, 5.64, 6.007], [4.789, 7.944, 9.78], [3.835, 1.949, 5.381], [0.667, 4.243, 6.837], [4.625, 6.351, 7.726], [8.202, 0.136, 6.353], [4.425, 3.103, 7.623], [7.179, 9.641, 5.541], [0.771, 4.534, 8.436], [8.822, 2.155, 8.582], [4.677, 1.736, 8.461], [5.828, 4.208, 9.939], [8.435, 2.931, 7.215], [2.296, 8.829, 9.891], [6.917, 4.648, 12.296], [3.316, 7.708, 10.414], [3.539, 2.229, 11.457], [1.352, 7.004, 6.467], [7.817, 1.752, 6.23], [5.42, 7.312, 5.38], [9.778, 3.491, 6.515], [10.161, 8.615, 10.189], [3.579, 0.453, 6.024], [7.253, 1.626, 12.816], [2.006, 3.444, 6.405], [4.499, 6.994, 12.958], [9.753, 10.49, 5.873], [1.272, 7.04, 8.101], [3.572, 8.073, 12.022], [5.799, 8.831, 5.946], [5.667, 7.762, 13.767], [2.869, 7.014, 5.919], [1.894, 2.451, 11.697], [7.788, 0.97, 8.996], [6.238, 1.427, 8.785], [0.658, 9.84, 6.369], [8.384, 4.587, 10.188], [2.009, 0.063, 5.815], [0.132, 6.057, 10.376], [0.725, 9.852, 7.978], [8.01, 0.52, 10.518], [8.271, 9.777, 12.829], [3.978, 0.544, 7.602], [3.627, 3.347, 6.227], [8.414, 5.164, 11.714], [0.894, 0.396, 10.452], [5.976, 8.555, 7.539], [4.214, 4.76, 5.628], [7.401, 4.099, 7.738], [9.445, 4.619, 12.812], [0.474, 7.439, 12.516], [3.909, 1.868, 9.914], [8.402, 0.72, 12.107], [1.247, 5.894, 9.238], [0.884, 1.123, 11.912], [5.008, 6.099, 11.703], [0.87, 9.544, 9.569], [9.827, 1.538, 12.194], [4.566, 9.791, 5.463], [4.319, 6.324, 6.123], [10.434, 8.885, 15.53], [2.654, 6.214, 10.085], [6.821, 4.355, 24.088], [9.409, 2.602, 25.187], [4.158, 9.604, 25.18], [2.772, 4.314, 20.121], [9.411, 9.601, 25.184], [8.262, 0.855, 25.612], [5.412, 6.103, 23.604], [2.69, 6.104, 23.799], [1.575, 4.355, 24.091], [5.452, 5.938, 21.394], [1.24, 1.5, 16.824], [0.13, 2.553, 21.405], [9.408, 6.1, 25.186], [5.452, 4.357, 25.563], [9.326, 0.861, 21.636], [1.484, 4.274, 21.955], [0.202, 7.857, 25.553], [3.956, 8.627, 20.76], [4.094, 0.621, 21.327], [1.575, 7.855, 24.083], [6.846, 8.026, 16.748], [8.26, 4.355, 25.615], [1.468, 0.969, 22.007], [0.201, 4.35, 25.561], [4.383, 1.674, 17.08], [9.25, 2.548, 19.727], [5.021, 8.655, 16.155], [2.301, 9.831, 21.186], [6.596, 0.937, 21.966], [6.824, 7.85, 24.085], [6.71, 2.676, 19.916], [2.688, 2.607, 23.803], [8.506, 0.277, 18.304], [4.161, 4.253, 21.706], [2.381, 10.349, 19.237], [0.163, 2.597, 23.605], [5.199, 2.528, 21.417], [7.942, 6.101, 23.793], [6.846, 5.92, 19.897], [5.409, 2.613, 23.604], [6.825, 0.855, 24.085], [2.688, 9.605, 23.792], [9.61, 9.256, 21.679], [5.451, 0.856, 25.552], [7.91, 0.956, 20.146], [5.662, 9.612, 21.349], [8.262, 7.847, 25.612], [9.317, 7.317, 21.024], [7.937, 2.606, 23.798], [3.011, 7.858, 25.61], [4.024, 2.668, 19.709], [4.158, 2.606, 25.189], [1.329, 7.994, 22.001], [1.572, 0.854, 24.085], [9.103, 5.146, 18.756], [3.011, 0.853, 25.611], [9.163, 6.772, 16.34], [0.16, 9.606, 23.599], [5.452, 7.855, 25.556], [8.032, 4.251, 20.219], [4.093, 0.799, 18.868], [3.011, 4.358, 25.62], [4.16, 6.105, 25.189], [0.3, 6.073, 21.492], [5.411, 9.6, 23.596], [6.286, 7.76, 21.985], [4.162, 5.917, 19.837], [6.679, 4.318, 21.933], [0.167, 6.1, 23.606], [6.481, 10.195, 15.255], [0.202, 0.85, 25.559], [7.934, 9.602, 23.803], [0.71, 7.837, 17.734], [0.278, 10.317, 17.966], [8.222, 7.309, 18.734], [5.883, 3.447, 15.437], [4.255, 9.494, 17.684], [2.512, 4.529, 17.949], [2.847, 1.447, 15.294], [7.806, 3.377, 14.382], [1.463, 5.966, 19.934], [1.349, 5.013, 13.419], [1.394, 0.298, 13.187], [0.229, 3.607, 17.817], [0.338, 9.593, 20.245], [2.287, 3.667, 14.855], [6.836, 1.392, 16.956], [9.505, 4.394, 21.554], [3.974, 4.718, 16.227], [2.959, 7.49, 18.731], [3.408, 6.23, 13.835], [8.551, 6.812, 11.629], [4.034, 6.998, 16.618], [5.649, 10.241, 13.11], [1.098, 6.534, 15.289], [8.1, 8.35, 14.84], [1.264, 2.891, 19.766], [7.811, 9.435, 20.692], [8.658, 2.588, 16.279], [3.789, 9.649, 14.738], [1.808, 8.643, 13.982], [5.925, 0.185, 19.448]]}, "structure_after_r2SCAN": {"cell_angstrom": [10.5, 10.5, 31.0], "elements": "Si O Si O O Si Si O Si O O O O Si O Si O O O O Si O Si O O Si Si Si O O O O Si O O Si O O O Si O O O Si O Si O O O O O O O Si Si O O O O O O O Si Si Si O Si O O Si O O Hf Hf Hf Hf Hf O O O Hf Hf O Hf Hf O O O O O O Hf O O O O O O Hf Hf O Hf O O O O O O Hf O O O Hf O Hf O Hf Hf O O O O O Hf O Hf O O O O O Hf Hf O Hf Hf O O O O O O O O O Pr Pr O O O Pr Pr O Pr O Pr O O Pr O Pr Pr O O O Pr O Pr O O O O Pr O", "tags": "111100101001000000000101111000010101001010100010101100110001111111110011222122222111221121121212111112121112121222121121221212121221122121112122111111111111111111111111111111", "positions_angstrom": [[7.13, 4.775, 9.165], [4.226, 3.581, 11.882], [-0.236, 6.689, 15.863], [4.003, 1.072, 12.532], [0.617, 8.298, 5.872], [5.634, 7.336, 8.552], [5.483, 4.494, 11.44], [6.863, 6.361, 9.002], [10.005, 7.287, 11.156], [8.092, 10.269, 7.948], [0.619, 5.64, 6.007], [4.738, 7.97, 9.714], [3.835, 1.949, 5.381], [0.667, 4.243, 6.837], [4.625, 6.351, 7.726], [8.202, 0.136, 6.353], [4.425, 3.103, 7.623], [7.179, 9.641, 5.541], [0.771, 4.534, 8.436], [8.822, 2.155, 8.582], [4.677, 1.736, 8.461], [5.832, 4.134, 9.904], [8.435, 2.931, 7.215], [2.239, 8.828, 9.847], [6.907, 4.576, 12.293], [3.267, 7.722, 10.354], [3.526, 2.14, 11.47], [1.352, 7.004, 6.467], [7.817, 1.752, 6.23], [5.42, 7.312, 5.38], [9.778, 3.491, 6.515], [10.082, 8.584, 10.16], [3.579, 0.453, 6.024], [7.257, 1.639, 12.968], [2.006, 3.444, 6.405], [4.418, 6.906, 12.77], [9.753, 10.49, 5.873], [1.272, 7.04, 8.101], [3.602, 8.098, 11.921], [5.799, 8.831, 5.946], [5.633, 7.525, 13.623], [2.869, 7.014, 5.919], [1.87, 2.311, 11.734], [7.788, 0.97, 8.996], [6.238, 1.427, 8.785], [0.658, 9.84, 6.369], [8.368, 4.545, 10.168], [2.009, 0.063, 5.815], [0.009, 6.034, 10.246], [0.725, 9.852, 7.978], [7.963, 0.597, 10.542], [8.101, 9.706, 12.722], [3.978, 0.544, 7.602], [3.627, 3.347, 6.227], [8.428, 5.044, 11.715], [0.806, 0.396, 10.369], [5.976, 8.555, 7.539], [4.214, 4.76, 5.628], [7.401, 4.099, 7.738], [9.518, 4.436, 12.696], [0.521, 7.32, 12.364], [3.891, 1.829, 9.908], [8.32, 0.725, 12.17], [1.215, 5.894, 9.226], [0.841, 0.96, 11.89], [4.989, 6.014, 11.546], [0.799, 9.513, 9.559], [9.821, 1.395, 12.256], [4.566, 9.791, 5.463], [4.319, 6.324, 6.123], [10.156, 8.29, 15.29], [2.601, 6.214, 10.084], [6.408, 3.676, 23.647], [8.995, 1.923, 24.745], [3.745, 8.925, 24.738], [2.377, 3.64, 19.754], [8.998, 8.922, 24.743], [7.848, 0.176, 25.171], [4.999, 5.424, 23.162], [2.277, 5.425, 23.358], [1.161, 3.676, 23.649], [5.079, 5.288, 20.906], [0.966, 0.809, 16.448], [-0.265, 1.864, 21.006], [8.994, 5.421, 24.745], [5.039, 3.678, 25.122], [8.914, 0.186, 21.239], [1.083, 3.611, 21.537], [-0.211, 7.178, 25.111], [3.565, 7.895, 20.314], [3.689, -0.079, 20.811], [1.162, 7.176, 23.642], [6.758, 7.496, 16.481], [7.847, 3.676, 25.173], [1.064, 0.264, 21.574], [-0.212, 3.671, 25.119], [4.171, 1.152, 16.754], [8.907, 1.885, 19.324], [4.902, 8.104, 15.921], [1.9, 9.144, 20.743], [6.188, 0.28, 21.515], [6.41, 7.17, 23.643], [6.377, 2.021, 19.38], [2.274, 1.928, 23.361], [8.216, -0.332, 17.898], [3.786, 3.636, 21.288], [2.006, 9.587, 18.777], [-0.25, 1.918, 23.163], [4.861, 1.912, 20.967], [7.529, 5.422, 23.351], [6.502, 5.277, 19.452], [4.996, 1.934, 23.162], [6.412, 0.176, 23.643], [2.274, 8.926, 23.35], [9.211, 8.592, 21.276], [5.038, 0.177, 25.11], [7.545, 0.278, 19.727], [5.275, 8.93, 20.899], [7.848, 7.168, 25.171], [8.932, 6.652, 20.635], [7.524, 1.927, 23.357], [2.598, 7.179, 25.168], [3.697, 2.038, 19.302], [3.745, 1.927, 24.748], [0.928, 7.327, 21.564], [1.159, 0.175, 23.644], [8.741, 4.486, 18.263], [2.598, 0.174, 25.169], [8.89, 5.918, 15.41], [-0.253, 8.927, 23.158], [5.039, 7.176, 25.114], [7.677, 3.606, 19.747], [3.734, 0.132, 18.482], [2.598, 3.679, 25.178], [3.747, 5.426, 24.747], [-0.076, 5.414, 21.077], [4.997, 8.921, 23.155], [5.892, 7.084, 21.542], [3.848, 5.195, 19.261], [6.285, 3.624, 21.448], [-0.246, 5.421, 23.164], [6.356, 9.774, 15.171], [-0.212, 0.17, 25.117], [7.521, 8.923, 23.361], [-0.036, 7.024, 17.448], [-0.089, 9.623, 17.556], [7.987, 6.698, 18.411], [5.97, 3.131, 15.665], [3.935, 8.832, 17.385], [2.074, 3.832, 17.65], [2.653, 1.036, 15.002], [7.883, 3.592, 14.589], [1.147, 5.348, 19.566], [1.462, 4.674, 13.271], [1.376, -0.024, 13.032], [-0.082, 2.874, 17.519], [-0.086, 8.936, 19.82], [2.514, 3.318, 14.663], [6.632, 1.069, 16.666], [9.123, 3.75, 21.094], [3.961, 4.065, 16.42], [2.577, 6.845, 18.313], [3.217, 6.207, 13.526], [8.536, 6.718, 11.692], [3.915, 6.405, 16.317], [5.594, 10.082, 13.072], [1.059, 6.084, 15.097], [7.917, 8.036, 14.496], [0.969, 2.124, 19.447], [7.42, 8.747, 20.244], [8.678, 2.14, 15.996], [3.741, 9.276, 14.551], [1.738, 8.263, 13.971], [5.574, -0.45, 19.027]]}, "notes_on_the_results": {"known_limit": "Where our DFT code holds a lanthanide's 4f shell in the core, it uses pslibrary's PAW files with an added f projector. That projector was set by agreement with VASP, so a repeat in VASP isn't wholly independent. "}, "run_times": ["melt and quench of 2 cells with the learned potential PET-MAD, 64 runs (174 atoms): 2,315 to 6,805 s each on 4 vCPUs (AMD EPYC, Intel Xeon).", "r²SCAN relaxation in our DFT code, 128 runs (174 atoms): 188 to 1,014 s each on 16 vCPUs (AMD EPYC, Intel Xeon).", "HSE06 single point in our DFT code, 4 runs (174 atoms): 614 to 946 s each on 16 vCPUs (AMD EPYC, Intel Xeon)."]}